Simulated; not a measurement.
{"formula": "NaBiO3", "space_group": "R-3", "property": "band gap under pressure", "method": {"name": "r²SCAN, from cells of slightly less and more volume with the shape and atoms relaxed, at 0 K", "program": "dft", "known_error": "In our tests of r²SCAN on nine mostly stiff crystals without moments, the gap's dE/d ln V was on average 1.0 eV from the measured one and its dE/dP 7 meV per GPa, though a soft crystal's error per GPa can be many times that."}, "notes": ["The slopes leave out spin–orbit coupling, which can change them.", "The remaining notes are on the crystal's structure and ground state.", "The gap in r²SCAN is typically 20 to 30% too narrow, by our tests."], "structure": {"cell": {"a": 5.586, "c": 15.893}, "sites": [["Na", "6c", 0, 0, 0.1388], ["Bi", "6c", 0, 0, 0.3433], ["O", "18f", 0.0169, 0.3869, 0.9254]], "relaxed_in": "r²SCAN", "starting_structure": "a measured one from the Crystallography Open Database"}, "values": {"gap_slope_with_pressure_meV_per_GPa": 34.9, "gap_slope_with_log_volume_eV": -2.1, "least_direct_gap_slope_with_log_volume_eV": -2.5, "hydrostatic_bulk_modulus_GPa": 60.1}, "ground_state": {"method": "r²SCAN", "program": "dft", "energy_above_hull_meV_per_atom": 0, "band_gap_eV": 1.72, "band_gap_with_spin_orbit_eV": 1.75, "magnetic_order": "none"}, "notes_on_the_results": {"notes": ["With 2% less and more volume (steps of 0.02 in ln V), and the shape and atoms relaxed, the pressure changes by +1.27 and −1.14 GPa, which is a bulk modulus of 60.1 GPa. Each 1% of volume changes a by 0.17% and c by 0.66%.", "The r²SCAN gap changes by +42 meV when squeezed and by −42 meV when stretched, so dE/d ln V is −2.10 eV and dE/dP is 34.9 meV per GPa.", "The least direct gap changes by +51 meV when squeezed and by −49 meV when stretched, so its dE/d ln V is −2.50 eV and its dE/dP is 41.6 meV per GPa."]}, "run_times": {"this_property": ["r²SCAN relaxation in a fixed cell, 5 runs (10 atoms, 320 k-points): from 5 s (1 step) to 14 s (5 steps) on 16 vCPUs (AMD EPYC), summing to 48 s.", "r²SCAN single point with band energies, 3 runs (10 atoms, 4×4×4 k-mesh): from 10 s to 11 s (both of those: bands at 54 k-points) on 4 vCPUs (AMD EPYC), summing to 31 s.", "Together these used 15 vCPU-minutes."]}}